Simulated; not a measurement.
{"formula": "YFeAl11", "space_group": "C2/m", "property": "Bader charges", "method": {"name": "r²SCAN, with Bader's analysis of the density", "program": "our DFT code", "known_error": "In our tests on over 100 crystals, our DFT code's and VASP's mean charges of an element differed by 0.01 e in the median, and by about 0.3 e at most, in perchlorates, where our DFT code's match a calculation with all the electrons."}, "notes": ["Sites are numbered by element in the order of the structure's list, and are given only where an element's atoms differ by 0.05 e or more.", "A Bader charge is not an oxidation state: in a salt it's usually smaller, and in an alloy it also counts how the atoms share the space.", "Our own script averages the atoms' charges, and gives any maximum of the density on a bond between two like atoms of a non-metal or metalloid to those atoms.", "Electrons between the atoms, as in an electride, count as an atom's unless the density has a maximum there.", "The remaining notes are on the crystal's structure and ground state.", "r²SCAN puts the magnetic metals Cr, Fe and Co too low in energy beside many of their compounds, so one that has been made can seem unstable, most of all where that element is among its competing phases.", "r²SCAN can give a metal moments that are too large, or that the real one lacks, and can choose the wrong order."], "values": {"mean_charges_e": {"Y": 1.56, "Fe": -2.46, "Al": 0.08}, "charges_of_unlike_sites_e": {"Al1": 0.2, "Al2": -0.29, "Al3": 0.05, "Al4": 0.27}, "mean_basin_volumes_Å3": {"Y": 16.4, "Fe": 23.0, "Al": 15.8}}, "structure": {"cell": {"a": 5.133, "b": 12.556, "c": 7.049, "beta": 110.1}, "sites": [["Y", "2a", 0, 0, 0], ["Fe", "2d", 0, 0.5, 0.5], ["Al", "2c", 0, 0, 0.5], ["Al", "4e", 0.25, 0.25, 0], ["Al", "8j", 0.1065, 0.3925, 0.2284], ["Al", "8j", 0.1909, 0.1727, 0.3604]], "relaxed_in": "r²SCAN", "starting_structure": "a calculated one from the Alexandria database"}, "ground_state": {"method": "r²SCAN", "program": "our DFT code", "energy_above_hull_meV_per_atom": 59, "magnetic_order": "antiferromagnetic"}, "run_times": {"this_property": ["Our DFT code, r²SCAN single point with Bader charges (26 atoms, 216 k-points, spin-polarised): 76 s on 16 vCPUs (AMD EPYC)."]}}